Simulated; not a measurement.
{"fragment": "RuO4", "formula": "RuO4", "face": "Ru(10-15)", "about": "Part of a network of reactions for the thermal atomic layer deposition of Ru on itself. The slab was cut from the crystal at rev-vdW-DF2's lattice (a = 2.711, c = 4.276 Å), and is 7.2 Å thick, with its lowest 50% of atoms held. It has narrow (0001) terraces, between steps of both close-packed sorts. In rev-vdW-DF2's tests of this slab with Cl, CO and an adatom, a finer k-mesh than the energies' moved an energy of adsorption by up to 0.01 eV (0.6%), a wider cell (where the site was the same) by 0.01 eV (0.6%), and more held layers by 0.13 eV (7.0%), where the percentages are of those energies' mean size.", "method": "Plane-wave PAW DFT. rev-vdW-DF2 made the structures and vibrations, from starts that learned potentials proposed, and r²SCAN+rVV10, optB88-vdW and RPBE are single points on those structures. optB88-vdW is close kin to rev-vdW-DF2, so their agreement shows little, and RPBE has no dispersion, so it binds large fragments too weakly. A star marks what is adsorbed. Each fragment is alone in its cell on a clean face, where a film that grows is crowded and rough. Energies are electronic, with no zero-point energy unless they say so. The slab is Ru80, with its lowest 40 atoms held, in a cell of 1.35 nm² by 22.5 Å, with a dipole correction. Its k-mesh is 2×2 shifted for structures and 3×3 for energies, which are extrapolated from a Gaussian smearing of 0.2 eV. Each energy had a search for lower electronic states. rev-vdW-DF2's also tested for a magnet, and the other methods have spin only where it found one. Free molecules and solids were relaxed in rev-vdW-DF2 too, in cells and meshes of their own, and each method has one cutoff for them and the slab. Atoms count as bonded within 1.22 times the sum of their covalent radii plus 0.1 Å, and hollows of different stacking aren't told apart. Wavenumbers are with the slab held still, so by the reduced mass the stretch of a bond to one of its atoms is too low, by up to about half where that atom is much the lighter.", "search": "The learned potential PET-MAD relaxed 112 starts, which were made by bringing the free molecule down onto the face, and as that could put its centre on the slab, 72 more that were docked. It then tried 96 changes to the lowest. Another learned potential relaxed 144 more starts. DFT relaxed 5 of the proposed structures.", "known_errors": ["Against 9 binding energies of H, O and small molecules on Ru, Rh and Ir, derived from measurements, the mean absolute error was 0.33 eV (29% of the mean size) in rev-vdW-DF2, 0.49 (43%) in r²SCAN+rVV10, 0.33 (29%) in optB88-vdW and 0.29 (25%) in RPBE. In rev-vdW-DF2, all of them were too strong. RPBE's error is mostly that of NH₃ and two alkanes, which it binds too weakly or not at all. In rev-vdW-DF2, 7 differences between them of over 0.2 eV (0.61 on average) were 25% off, and 100% had the right sign. So rev-vdW-DF2 missed our pass mark (0.2 eV and 25%, with differences under 50% off and 85% right in sign). Trends between faces are barely tested. No measured case had a halogen, a precursor or a large ligand, or was on Mo or a compound.", "In all 26 whole reactions that were checked against tabulated enthalpies (of metal halides, carbonyls and RuO₄), all four methods put the way from the gaseous precursor to the film too far uphill, by a mean 1.6 to 1.9 eV a molecule (47% to 57% of the mean size). Their spread doesn't show this error, and how it's shared among the steps is unknown.", "A random 75 early fragments were searched again, about three times as hard and from another seed. In rev-vdW-DF2 that found a state over 0.1 eV lower (3% of a mean formation energy) in 6 of them, by at most 0.8 eV. The larger ones among them had had about 50 to 65 starts on PET-MAD, where later ones have 112."], "first_starts_that_became_something_else_on_PET-MAD": {"RuO3* + O*": 23, "RuO2* + 2 O*": 3}, "adsorption_energy_eV": {"reaction": "RuO4(g) → RuO4*", "rev-vdW-DF2": -6.56, "r²SCAN+rVV10": -7.36, "optB88-vdW": -6.55, "RPBE": -4.66, "range": "2.70 eV, 43% of their mean size (0.81 eV without RPBE)", "signs": "agree"}, "formation_energy_eV": {"reaction": "Ru(solid) + 4 H2O(g) → RuO4* + 4 H2(g)", "rev-vdW-DF2": -0.15, "r²SCAN+rVV10": -0.17, "optB88-vdW": -0.46, "RPBE": 1.32, "range": "1.78 eV, 339% of their mean size (0.31 eV without RPBE)", "signs": "differ, but only by RPBE's"}, "desorption": {"about": "Whole, by detailed balance with an ideal gas, assuming that every collision sticks with no barrier, on 15 sites a nm². It may react sooner. The adsorbate's atoms vibrate harmonically on a rigid slab, with imaginary modes and those under 50 cm⁻¹ raised to that, which understates the entropy of what is loosely bound.", "°C": [200, 300, 400], "rev-vdW-DF2_zero_point_change_on_adsorbing_eV": -0.02, "free_energy_of_adsorption_at_10_Pa_eV": {"rev-vdW-DF2": [-5.25, -4.98, -4.71], "r²SCAN+rVV10": [-6.05, -5.78, -5.51], "optB88-vdW": [-5.24, -4.97, -4.7], "RPBE": [-3.35, -3.08, -2.82]}, "log10_rate_constant_per_s": {"rev-vdW-DF2": [-52.1, -40.0, -31.6], "r²SCAN+rVV10": [-60.6, -47.0, -37.5], "optB88-vdW": [-52.0, -39.9, -31.5], "RPBE": [-31.9, -23.3, -17.4], "range": [28.7, 23.7, 20.1], "range_without_RPBE": [8.6, 7.1, 6.0]}}, "in_rev-vdW-DF2": {"bonded": "Ru to 5 Ru; O to 1 Ru (×2); O to 2 Ru (×2)", "bonds_to_the_slab_Å": {"Ru1–Ru(s)": [2.58, 2.7, 2.71, 2.84, 2.84], "O2–Ru(s)": [1.85], "O3–Ru(s)": [2.03, 2.08], "O4–Ru(s)": [2.03, 2.08], "O5–Ru(s)": [1.85]}, "own_bonds_Å": {"Ru1–O2": 1.95, "Ru1–O3": 2.09, "Ru1–O4": 2.09, "Ru1–O5": 1.94}, "bader_charge_e": -2.2, "bader_charges_e": {"Ru1": 1.08, "O2": -0.78, "O3": -0.86, "O4": -0.86, "O5": -0.79}, "work_function_eV": {"clean": 4.87, "with_it": 5.3}, "d_band_centre_of_the_bonded_atoms_when_clean_eV": -1.47, "largest_move_of_a_slab_atom_Å": 0.15, "wavenumbers_cm-1": "109 139 175 196 246 262 298 315 379 419 458 466 491 590 597", "poses_and_their_eV_above_it_on_the_structures_mesh": [["Ru to 5 Ru; O to 1 Ru (×2); O to 2 Ru (×2)", 0.0], ["Ru to 5 Ru; O to 2 Ru (×2); O to 1 Ru (×2)", 0.0], ["Ru to 3 Ru; O to 1 Ru (×2); O to 3 Ru (×2)", 0.27], ["Ru to 4 Ru; O to 1 Ru (×2); O to 3 Ru (×2)", 0.41], ["Ru to 4 Ru; O to 2 Ru (×4)", 0.49]], "structure_Å": "Ru1 0.00 0.00 0.79; O2 1.06 1.51 1.41; O3 -1.45 -1.51 0.80; O4 -1.74 1.16 0.80; O5 1.36 -1.24 1.41; Ru(s) -0.09 1.37 -1.54; Ru(s) 0.20 -1.36 -1.54; Ru(s) -2.16 -0.23 -0.61; Ru(s) 2.14 1.64 -0.09; Ru(s) 2.45 -1.14 -0.09; Ru(s) -1.83 -2.88 -0.71; Ru(s) -2.41 2.42 -0.71"}, "run_times": ["a search for a fragment's poses with the learned potential PET-MAD (85 atoms): 963 s on 16 vCPUs (AMD EPYC).", "relaxations with a learned potential, and not DFT (85 atoms): 38 s on one shared H100.", "rev-vdW-DF2 relaxation of a slab, 6 runs (80 to 85 atoms): 45 to 846 s each on 16 vCPUs (AMD EPYC, Intel Xeon).", "rev-vdW-DF2 single point on a slab, with a search for lower electronic states, 3 runs (80 to 85 atoms): 29 to 427 s each on 16 vCPUs (AMD EPYC).", "r²SCAN+rVV10 single point on a slab, with a search for lower electronic states, 2 runs (80 to 85 atoms): 156 to 595 s each on 16 vCPUs (AMD EPYC, Intel Xeon).", "optB88-vdW single point on a slab, with a search for lower electronic states, 2 runs (80 to 85 atoms): 54 to 56 s each on 16 vCPUs (AMD EPYC).", "RPBE single point on a slab, with a search for lower electronic states, 2 runs (80 to 85 atoms): 37 to 45 s each on 16 vCPUs (AMD EPYC).", "rev-vdW-DF2 force constants of an adsorbate by finite differences in the DFT code (85 atoms): 1,554 s on 16 vCPUs (AMD EPYC)."]}